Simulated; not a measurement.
{"formula": "Li3NpV2S6", "space_group": "C2/m", "property": "orbital make-up of the electronic states", "method": {"name": "r²SCAN, with Löwdin's projections of the states", "program": "our DFT code", "known_error": "In our tests on 61 crystals, our DFT code and VASP agreed within 0.05 eV on a centre and 1 point on a share nine times in ten, but another choice of orbitals often changes a share by 10 to 60% of itself, and typically moves a centre by 0.1 eV, or by 0.3 for an early metal's d and 0.7 for a metal's p."}, "notes": ["Our DFT code projects the states on free atoms' orbitals, made orthogonal by Löwdin's method, and our own script averages over energy, so counts and shares are approximate.", "A shell's centre is the mean energy of the middle 80% of its filled states, over all its element's atoms, and its marks are the means around their 10% and 90% points. Its count includes its share of the bonds, so a formally empty shell has one too.", "In reality the 5f states of Np are much changed by spin–orbit coupling and by correlation, which are left out, so their figures are only a rough guide.", "The shares of the highest filled and the lowest empty state are means over any states that are degenerate with them. Those within 0.3 eV can differ, since a flatter band nearby can outweigh that state.", "The rest of the states lies in shells that aren't named, such as most elements' outer s, or in no orbital, as between the atoms. Most metals' empty p shells aren't projected on, so their neighbours' counts and shares take in part of that weight.", "The d shell of Np is wide enough to take in part of the neighbours' states, so its weight in the filled states can be too high.", "The remaining notes are on the crystal's structure and ground state.", "A partly filled 5f shell has several states in r²SCAN, and a calculation can end in one that is up to 0.1 eV per atom above the lowest, with another gap and another ranking of the magnetic orders.", "The ground state's moments on neptunium are the spins alone, without the orbital moments that spin–orbit coupling brings. The real moments on neptunium, and their order, may be quite different, or they may vanish.", "r²SCAN puts the filled 5f levels of neptunium too high and the empty ones too low, so the real gap may be much wider than r²SCAN's.", "r²SCAN can choose the wrong magnetic order, or give one to a crystal that really has none."], "values": {"filled_shells": {"Np 6d": {"electrons_per_atom": 2.4, "centre_eV": null, "lower_mark_eV": null, "upper_mark_eV": -1.9}, "Np 5f": {"electrons_per_atom": 4.0, "centre_eV": -0.86, "lower_mark_eV": -2.6, "upper_mark_eV": -0.2}, "V 3d": {"electrons_per_atom": 3.6, "centre_eV": -1.46, "lower_mark_eV": -4.5, "upper_mark_eV": -0.1}, "S 3p": {"electrons_per_atom": 4.8, "centre_eV": -3.06, "lower_mark_eV": -4.6, "upper_mark_eV": -1.6}}, "shares_within_0.3_eV_of_the_valence_band_top_percent": {"V 3d": 67, "Np 5f": 17, "S 3p": 13, "Np 6d": 1, "the rest": 2}, "shares_within_0.3_eV_of_the_conduction_band_bottom_percent": {"V 3d": 81, "S 3p": 12, "Np 5f": 4, "Np 6d": 1, "the rest": 2}, "shares_of_the_highest_filled_state_percent": {"V 3d": 71, "S 3p": 17, "Np 5f": 8, "Np 6d": 1, "the rest": 2}, "shares_of_the_lowest_empty_state_percent": {"V 3d": 84, "S 3p": 11, "Np 5f": 3, "Np 6d": 1, "the rest": 2}}, "structure": {"cell": {"a": 6.352, "b": 10.822, "c": 6.495, "beta": 108.91}, "sites": [["Li", "2a", 0, 0, 0], ["Li", "4g", 0, 0.3277, 0], ["Np", "2d", 0, 0.5, 0.5], ["V", "4h", 0, 0.1573, 0.5], ["S", "4i", 0.2287, 0, 0.7449], ["S", "8j", 0.2459, 0.1779, 0.2652]], "relaxed_in": "r²SCAN", "starting_structure": "a calculated one from the Alexandria database"}, "ground_state": {"method": "r²SCAN", "program": "our DFT code", "energy_above_hull_meV_per_atom": 1, "magnetic_order": "antiferromagnetic"}, "notes_on_the_results": {"notes": ["Part of Np 6d lies far down, among the s bands, which pull its lower mark down to −12.9 eV, and can pull its centre too, which comes out at −5.23 eV, so neither is given as a value.", "Energies are from the valence-band top, and states are counted down to −12 eV, or −17 for Np 6d, V 3d and S 3p. A shell may have gaps between its marks, so its centre is a mean and needn't be a level. Weight in a distant band can pull a mark far out, and the centre too."]}, "run_times": {"this_property": ["Our DFT code, r²SCAN single point with density of states (24 atoms, 80 k-points, 441-point k-mesh for the density of states, spin-polarised): 59 s on 16 vCPUs (AMD EPYC)."]}}